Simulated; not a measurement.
{"formula": "TiO2", "space_group": "Pbcn", "property": "point defect", "of": {"defect": "interstitial Ti"}, "method": {"name": "r²SCAN supercell at one k-point, searched from several starting structures in PBEsol, relaxed in VASP, given its energies by single points in our DFT code, corrected for its size, and set against HSE06's band edges", "program": "VASP 6.6.1 for the supercells' structures, with our DFT code for their energies, our DFT code for the band edges and the permittivity, and pydefect 0.10.1 for the correction", "known_error": "This sort of defect wasn't checked systematically, but donors' levels deeper than 0.1 eV were 0.4 eV from measured ones on average, and anion vacancies' 0.6 eV; formation energies were 0.5 eV off for Schottky and Frenkel pairs, nearly all in halides, and a like calculation of neutral oxygen vacancies was 0.8 eV off. All those tests but the oxygen vacancies' had VASP's energies for the supercells, and not our DFT code's. The cells weren't relaxed again in our DFT code, which would usually change the energies only slightly. A capture's relaxation and emission peak are more sensitive to that."}, "notes": ["Charges from +4 to 0 were calculated, in a supercell of 96 atoms whose images lie 10.6 Å apart. There, at one mean-value k-point, away from Γ, VASP relaxed 17 defect structures with PBEsol, and then, with r²SCAN, the best at each charge that the defect held. A relaxation stops, often at its first step in the second functional, once it is predicted to gain under 4 meV more in the first or 8 meV in the second, and that gain is counted. One that runs out of steps may have up to 50 meV left. The size correction (after Kumagai and Oba) uses a static permittivity of 31 to 88 by axis.", "The remaining notes are on the crystal's structure and ground state.", "A real form can lie above another if it is made at high pressure or temperature. DFT can also misrank two forms, as r²SCAN puts rutile above anatase, and hcp Co above bcc.", "In a wide-gap oxide of Ti, V, Nb, Ta, Mo or W, the gap in r²SCAN is typically 0 to 15% below the measured edge of absorption, by our tests."], "caution": "Some of these results are doubtful; see the notes after them.", "values": {"host_band_gap_eV": 4.19, "stable_charges": [4, 3, 2, 1, 0], "further_charges_may_be_stable": true, "transition_levels": [{"charges": "+4/+3", "above_valence_band_eV": 3.12, "below_conduction_band_eV": 1.07}, {"charges": "+3/+2", "above_valence_band_eV": 3.2, "below_conduction_band_eV": 1.0}, {"charges": "+2/+1", "above_valence_band_eV": null, "below_conduction_band_eV": null}, {"charges": "+1/0", "above_valence_band_eV": null, "below_conduction_band_eV": null}], "formation_energy_with_fermi_level_at_valence_band_top_eV": {"+4": -12.26, "+3": -9.14, "+2": -5.94, "+1": null, "0": null}, "formation_energy_with_fermi_level_in_mid_gap_eV": -3.87, "growth_for_these_energies": {"favours_the_defect": "most", "chemical_potentials_from_elements_at_0_K_eV": {"Ti": -2.21}, "in_equilibrium_with": ["solid Ti₆O₁₁ from the Materials Project"]}, "opposite_growth": {"chemical_potentials_from_elements_at_0_K_eV": {"Ti": -7.76}, "in_equilibrium_with": ["O₂ gas at 1000 K and 1 bar"], "adds_to_formation_energy_eV": 5.54}, "unpaired_electrons": {"+4": 0, "+3": 1, "+2": 0, "+1": null}, "capture_of_a_carrier": {"charge_before": 3, "captures": "hole", "zero_phonon_line_eV": 3.12, "relaxation_energy_eV": 0.63, "mean_phonon_energy_meV": null, "huang_rhys_factor": null, "classical_barrier_to_nonradiative_capture_eV": null, "emission_peak_if_radiative_eV": 2.49, "emission_width_at_300_K_eV": 0.55}}, "structure": {"cell": {"a": 4.545, "b": 5.513, "c": 4.894}, "sites": [["Ti", "4c", 0, 0.1757, 0.25], ["O", "8d", 0.2289, 0.1182, 0.5808]], "relaxed_in": "r²SCAN", "starting_structure": "a measured one from the Crystallography Open Database"}, "ground_state": {"method": "r²SCAN", "program": "our DFT code", "energy_above_hull_meV_per_atom": 8, "magnetic_order": "none"}, "notes_on_the_results": {"notes": ["Aligned by the mean electrostatic potential, HSE06's valence-band top lies 0.61 eV below r²SCAN's, and its conduction-band bottom 0.56 eV above r²SCAN's, whose gap is 3.02 eV with the supercell's settings. Unless it is said below, a deep level stays put while those edges move, so its depth changes by that edge's shift.", "The formation energies and levels are from single points in our DFT code with r²SCAN, at the same k-point, on the structures that VASP relaxed: the perfect cell's and the defect's at charges of +4, +3, +2, +1 and 0. The elements' energies are our DFT code's too, as the chemical potentials are. The structures, the spins, the orbitals that decide which states count, the band masses and the relaxation that follows a capture are VASP's. So are r²SCAN's own gap and band edges above, and the energy by which the perfect crystal traps a carrier, which therefore compares only roughly with the energies here.", "The level (+1/0) isn't given: a further electron may well be held like the one before it, but this method can't show how deeply. It isn't known whether the defect can turn negative.", "At a charge of +4, it has 6 O at 1.86 to 1.98 Å. At a charge of +3, with one unpaired electron and 36% of the atoms' spin on one Ti, it has 6 O at 1.93 to 1.97 Å. At a charge of +2, it has 6 O at 1.96 to 1.99 Å. At a charge of +1, with one unpaired electron and 56% of the atoms' spin on two Ti, it has 6 O at 1.96 to 2.00 Å.", "From its element at 0 K, whatever else that would form, it costs 2.21 eV less.", "At a charge of +3 the defect can capture a hole from the valence-band top, which frees 3.12 eV. The atoms then move, and give 0.63 eV to phonons, so the emission peaks at 2.49 eV. Of that relaxation, 0.32 eV is the correction for the cell's size, mostly for the ions' polarisation beyond it. The motion and its forces are only those within the cell. By the forces that set off that motion, the phonons' mean energy is 79 meV, and so the Huang–Rhys factor is 8.0. That makes the band 0.53 eV wide at half its height in the cold, and 0.55 eV at 300 K. The two states' parabolas cross 2.4 eV up, which is the classical barrier to capture without light. Any error in HSE06's gap passes into these energies. The atoms' path between the two charges isn't known, so the phonons' energy, the Huang–Rhys factor and the barrier can't be trusted. This isn't the light of a transition within Ti's own d or f shells, which wasn't calculated. The hole is taken from its band's edge, though by this method it first traps itself in this crystal, by 0.31 eV, which would lower the zero-phonon line by as much. In our tests in GaN, this method's emission peaks were 0.15 to 0.9 eV too low.", "Where Ti has a partly filled d or f shell, its levels are less sure, since r²SCAN misplaces such a shell. At a charge of 0 a state with two unpaired electrons lay lowest in PBEsol, but had some of its charge in a band. So the one that was kept, with no unpaired electrons, may be an excited state, and that charge more stable than it seems.", "These numbers aren't settled, and are only for information. With the Fermi level at the valence-band top, the formation energy came out at 1.75 eV or less at a charge of 0. A bound isn't a run's energy, but that of the next charge with a weakly bound carrier added.", "O₂ is taken as no richer than at 1000 K and 1 bar, and all else is at 0 K. With the Fermi level near enough to the valence-band top its energy is below zero, so it would form until it had pushed the Fermi level back.", "The charge +3 is stable by only 0.04 eV, which is within this method's error, so it may not be stable at all. Each charge's spin was chosen at a k-point that splits degenerate levels, and in PBEsol unless another came close there, so a higher one may be the true one. Only the nearest neighbours are listed, so longer bonds may be left out. In such a compound of Ti, HSE06's gap may be too wide as well as too narrow, and the levels' depths err with it. The edges' error also passes into the formation energies of charged states, and of those with a shallow or localised carrier.", "At some charges this defect may be lower with a carrier that traps itself beside it, since such a trap wasn't sought at every charge. So the values that this is likeliest to change aren't given, and the others are for the structures that were found.", "The remaining notes are on the crystal's structure and ground state.", "The crystal lies 8 meV per atom above another structure of this formula, a measured one (COD 7206075) in space group I4_1/amd."]}, "run_times": {"this_property": ["Our DFT code, r²SCAN single point, 7 runs: from 7 s (12 atoms, 72 k-points) to 78 s (97 atoms, 1 k-point, spin-polarised, charged cell) on 4 vCPUs, summing to 5.5 min.", "Our DFT code, HSE06 single point with band energies (12 atoms, 54 k-points, bands at 4 k-points): 35 s on 16 vCPUs (AMD EPYC).", "Our DFT code, r²SCAN single point with band energies (12 atoms, 192 k-points, bands at 4 k-points): 8 s on 4 vCPUs (AMD EPYC).", "Our DFT code, r²SCAN DFPT Γ-point phonons, permittivity and Born charges with their ground state (12 atoms, 72 k-points, further k-points of its own for the field's response): 19 s on 16 vCPUs (AMD EPYC).", "pydefect, finite-size charge corrections, 20 runs: 2 to 3 s each on 4 vCPUs (AMD EPYC), summing to 48 s.", "Its runs, timed or not, include those on the perfect crystal, and any on an element, but not those behind its hull of competing phases."]}}